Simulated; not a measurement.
{"formula": "BiMnGeO5", "space_group": "C2/c", "property": "surface energy and band edges", "of": {"face": "(0 0 1)", "termination": "half a plane of Mn, with O at 0.41 Å beneath it as cut"}, "method": {"name": "r²SCAN+U (U = 1.7 eV on Mn) on a slab", "program": "dft", "known_error": "Magnets with a gap are untested, and on ten faces of other crystals ionisation energies were on average 0.8 eV too low in r²SCAN and 0.4 eV off in HSE06, and up to 1.7 and 1.1 too low. No slab in those tests had a U."}, "notes": ["The slab was started in the crystal's magnetic order, and no other was tried at the face.", "The band edges are the crystal's own, and leave out the face's states in the gap.", "The moments are sizes, for each element's outermost atoms, however deep those lie. Each is within a sphere whose radius is about 0.4 of its atom's shortest bond, so a change in that bond at the face changes the value by that alone.", "The cut leaves half of one plane on each side, and a face that ends in a whole plane can have very different values.", "The cut breaks 9.5 Mn–O (1.90 to 2.33 Å) and 6.3 Bi–O (2.42 Å) bonds per nm², for the two new faces together.", "The slab is bare and stoichiometric. A learned potential (PET-OMat) chose its cut and starting positions, from which r²SCAN+U relaxed it, with its middle held. A reconstruction may have been missed.", "The remaining notes are on the crystal's structure and ground state.", "In our tests on oxides, the gap in r²SCAN with a U missed measured ones by 0.5 eV on average, and was about as often too wide as too narrow.", "r²SCAN+U can choose the wrong magnetic order, or give one to a crystal that really has none."], "caution": "Some of these results are doubtful; see the notes after them.", "structure": {"cell": {"a": 6.609, "b": 9.536, "c": 6.959, "beta": 113.32}, "sites": [["Bi", "4e", 0, 0.3063, 0.25], ["Mn", "4a", 0, 0, 0], ["Ge", "4e", 0, 0.6619, 0.25], ["O", "4e", 0, 0.0797, 0.25], ["O", "8f", 0.1079, 0.2287, 0.6084], ["O", "8f", 0.1966, 0.4447, 0.9354]], "relaxed_in": "r²SCAN+U (U = 1.7 eV on Mn)", "starting_structure": "a calculated one from the Alexandria database", "slab": {"atoms": 96, "thickness_A": 19.2, "surface_cell": {"a": 6.61, "b": 9.54, "gamma": 90.0}}}, "values": {"surface_energy_J_per_m2": 0.9, "ionisation_energy_eV": 6.61, "electron_affinity_eV": 4.85, "gap_at_face_eV": 1.34, "filled_surface_states_above_valence_top_eV": 0.3, "empty_surface_states_below_conduction_bottom_eV": 0.12, "tensile_surface_stress_averaged_over_directions_N_per_m": -0.3, "outer_atoms_move_out_from_slab_middle_A": {"Mn": -1.79}, "moment_within_spheres_of_topmost_atoms_μB": {"Mn": 3.25}, "their_moment_within_spheres_in_the_crystal_μB": {"Mn": 3.33}}, "ground_state": {"method": "r²SCAN+U", "program": "dft", "energy_above_hull_meV_per_atom": 16, "magnetic_order": "antiferromagnetic"}, "notes_on_the_results": {"notes": ["Relaxing forms new Mn–O bonds of 1.95 Å in place of severed ones.", "It moves Mn atoms by up to 2.1 Å, so the values are of a face that has rearranged, and may no longer end as it was cut.", "A calculation of the band edges in HSE06 failed.", "In the slab's middle, the orbitals that have a U started from the crystal's own filling. Near its faces they went on from a thinner slab's, which had started from that too. The free atoms were slightly shaken. Some or all of the outer Mn ions ended in another filling than the crystal's. The outer ions' other fillings weren't searched, and one may lie lower.", "The values leave out spin–orbit coupling, which takes the crystal's gap from 1.77 to 1.73 eV, and can move both band edges."]}, "run_times": {"this_property": ["The learned potential PET-OMat, first guess at the structure, which DFT may not use (32 atoms): 14 s on 4 vCPUs (AMD EPYC).", "The learned potential PET-OMat, screening and relaxations of candidate slabs, 4 runs: from 1.9 min (at most 96 atoms, 1 face) to 10 min (at most 96 atoms, 10 faces) on 16 vCPUs, summing to 24 min.", "r²SCAN+U relaxation in a fixed cell, 9 runs (spin-polarised): from 73 s (32 atoms, 36 k-points, 8 steps) to 5.2 min (128 atoms, 6 k-points, cell with vacuum, 8 steps) on 16 vCPUs, summing to 22 min.", "r²SCAN+U single point, 12 runs (spin-polarised): from 12 s (32 atoms, 36 k-points) to 2.5 min (96 atoms, 12 k-points, cell with vacuum) on 16 vCPUs, summing to 14 min.", "r²SCAN+U single point with band energies, 4 runs (spin-polarised): from 12 s (32 atoms, 24 k-points, bands at 1 k-point) to 6.1 min (128 atoms, 6 k-points, bands at 17 k-points, cell with vacuum) on 16 vCPUs (AMD EPYC), summing to 14 min.", "HSE06 single point with band energies (32 atoms, 24 k-points, bands at 2 k-points, spin-polarised): 46 s on 16 vCPUs (AMD EPYC).", "HSE06 single point, unfinished, 2 runs (64 atoms, 4 k-points, spin-polarised, cell with vacuum): 6.7 h each on 16 vCPUs (AMD EPYC).", "HSE06 single point, unfinished (96 atoms, 4 k-points, spin-polarised, cell with vacuum): 5.0 h on 32 vCPUs (AMD EPYC).", "Together these used 393 vCPU-hours.", "These runs were for 3 cuts of its faces together."]}}